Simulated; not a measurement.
{"formula": "La6MgAl5", "space_group": "Cmmm", "property": "orbital make-up of the electronic states", "method": {"name": "r²SCAN, with Löwdin's projections of the states", "program": "our DFT code", "known_error": "In our tests on 61 crystals, our DFT code and VASP agreed within 0.05 eV on a centre and 1 point on a share nine times in ten, but another choice of orbitals often changes a share by 10 to 60% of itself, and typically moves a centre by 0.1 eV, or by 0.3 for an early metal's d and 0.7 for a metal's p."}, "notes": ["Our DFT code projects the states on free atoms' orbitals, made orthogonal by Löwdin's method, and our own script averages over energy, so counts and shares are approximate.", "A shell's centre is the mean energy of the middle 80% of its filled states, over all its element's atoms, and its marks are the means around their 10% and 90% points. Its count includes its share of the bonds, so a formally empty shell has one too.", "Energies are from the Fermi level, and states are counted down to −12 eV, or −17 for La 5d and Al 3p. A shell may have gaps between its marks, so its centre is a mean and needn't be a level. Weight in a distant band can pull a mark far out, and the centre too.", "Densities of states are of both spins, and are converged to about 5%, except beside narrow peaks and in dips. Those at the Fermi level are averaged over about 0.1 eV, so beside a steep edge they take in its tail.", "The rest of the states lies in shells that aren't named, such as most elements' outer s, or in no orbital, as between the atoms. Most metals' empty p shells aren't projected on, so their neighbours' counts and shares take in part of that weight.", "The d shell of La is wide enough to take in part of the neighbours' states, so its weight in the filled states and at the Fermi level can be too high.", "The f shell of La is empty in the free atom, so its count is mixed in from other states, and its weight in the filled states and at the Fermi level depends much on the projection."], "values": {"filled_shells": {"La 5d": {"electrons_per_atom": 2.3, "centre_eV": -1.66, "lower_mark_eV": -4.6, "upper_mark_eV": -0.3}, "La 4f": {"electrons_per_atom": 0.1, "centre_eV": -0.86, "lower_mark_eV": -2.8, "upper_mark_eV": -0.2}, "Al 3p": {"electrons_per_atom": 2.0, "centre_eV": -1.36, "lower_mark_eV": -3.2, "upper_mark_eV": -0.3}}, "states_at_the_fermi_level_per_eV_per_atom": 0.53, "mean_states_per_eV_per_atom_in_ranges_from_the_fermi_level": {"−1.5 to 0 eV": 0.86, "−0.3 to 0 eV": 0.81, "0 to 0.3 eV": 0.37, "0 to 1.5 eV": 0.98}, "shares_at_the_fermi_level_percent": {"La 5d": 60, "Al 3p": 22, "La 4f": 8, "the rest": 11}, "states_at_the_fermi_level_per_eV_per_atom_of_its_element": {"La 5d": 0.64, "La 4f": 0.081, "Al 3p": 0.28}}, "structure": {"cell": {"a": 5.432, "b": 16.327, "c": 7.655}, "sites": [["La", "4k", 0, 0, 0.2579], ["La", "8n", 0, 0.3294, 0.2511], ["Mg", "2b", 0.5, 0, 0], ["Al", "2c", 0.5, 0, 0.5], ["Al", "4i", 0, 0.159, 0], ["Al", "4j", 0, 0.1655, 0.5]], "relaxed_in": "r²SCAN", "starting_structure": "a calculated one from the Alexandria database"}, "ground_state": {"method": "r²SCAN", "program": "our DFT code", "energy_above_hull_meV_per_atom": 65, "magnetic_order": "none"}, "notes_on_the_results": {"notes": ["Within 1.5 eV of the Fermi level the density of states, per eV and atom and averaged over about 0.1 eV, is highest (1.98) at +1.00 eV. Within 1.5 eV of the Fermi level it is lowest (0.27) at +0.35 eV."]}, "run_times": {"this_property": ["Our DFT code, r²SCAN single point with density of states (12 atoms, 245 k-points, 1,521-point k-mesh for the density of states): 40 s on 16 vCPUs (AMD EPYC)."]}}